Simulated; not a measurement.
{"subject": "Diffusion of one Co adatom at an A step (with a square microfacet) of Ag(111)", "series": ["Adatoms at an A step (with a square microfacet) of Ag(111), in which the adatom changes", "Co adatoms at an A step (with a square microfacet) of metals' close-packed faces, in which the substrate's metal changes"], "substrate": "The cell has Ag₈₀ and one adatom, in 11.53 × 11.89 Å at 90°, and is 24.9 Å high. It was cut from the fcc crystal (a = 4.077 Å in r²SCAN+rVV10), with close-packed rows along x, and its lowest 40 atoms are held. The slab is the vicinal (3 2 2) face, whose straight steps have no kinks and lie only four or five rows apart. The clean slab was relaxed in each semilocal method, also from one random shake, which found nothing lower by over 0.02 eV. No other reconstruction was tried, whatever the real face does.", "method": {"r²SCAN+rVV10": "Plane-wave PAW in the DFT code, with a cutoff of 510 eV (the middle of a smooth one), 3 × 3 k-points centred on Γ, Gaussian smearing of 0.15 eV extrapolated to zero, and a dipole correction. Spin is collinear, with a free moment. Each site and saddle is converged to 0.03 eV/Å on DFT's own forces, and each saddle's DFT curvature along its path is negative or nearly zero, unless a doubt says otherwise. Forces had an SCF tolerance of 1e-6 eV an atom, which is looser than the default. Each energy had the default, and the program's search for lower electronic states.", "PBEsol": "Converged in the same way at its own lattice constant (-0.6%), with a cutoff of 420 eV. Its points began at r²SCAN+rVV10's, and it had no search of its own for other sites or paths.", "RPBE": "Converged in the same way at its own lattice constant (+3.3%), with a cutoff of 420 eV. Its points began at r²SCAN+rVV10's, and it had no search of its own for other sites or paths.", "search": "The learned potential PET-OMat-S v1.0.0, corrected to this case's 34 r²SCAN+rVV10 points, proposed the structures. From 19 unlike places it found 7 sites and traced 4 paths between sites, and 3 exchanges with one surface atom, of which DFT followed the lowest if it came within about 0.6 eV of the hops. Every energy here is DFT's, but which sites a saddle joins, and the stability of each point in other directions, rest on that corrected potential.", "left_out": "The energies have no zero-point or thermal part, and no spin–orbit coupling. The cell is neutral, and the surface has no defects but those named."}, "known_errors": ["Against 5 measured barriers along steps, r²SCAN+rVV10's median error is 35% (0.27 eV), and against 10 measured Ehrlich–Schwoebel barriers it is 0.15 eV (120% of their mean size), with 0.68 eV the worst. PBEsol's are 39% and 136%, and RPBE's 30% and 98%. Always guessing the median measured value would err by 18% and 0.05 eV (44%), so both miss our marks. It was noticed afterwards that one measured descent probably counts from a trap at the step's brink. Counted so, r²SCAN+rVV10's median error falls to 0.10 eV (85%), which still misses. Real steps have kinks, at which descent can be easier. On flat faces, mostly of metals, r²SCAN+rVV10's barriers have a median error of 26% against 87 measurements, which misses our mark of 20%.", "Against 26 measured adsorption energies of metal atoms, nearly all on metals, r²SCAN+rVV10's median error is 26% (0.53 eV; always guessing the measured median gives 15%), and it binds too strongly in 21. That misses our mark of 10%.", "A harder search from other starts, begun on another potential, was made for 7 random cases of this sort (1 slower one had not ended, and may do worse). It changed none of 27 barriers by over 0.03 eV, and 1 more had a value in only one of the searches. Rearranged structures are only met by chance, and it met one over 0.1 eV below the usual search's lowest in none of those cases.", "In 4 random cases at steps, one more layer with a finer k-mesh and more vacuum changed barriers by a mean of 0.02 eV (4% of their mean size) and at most 0.05 eV, and adsorption energies by a mean of 0.01 eV (1% or less of their mean size) and at most 0.01 eV. It changed one case's Ehrlich–Schwoebel barriers by more, from +0.09 to -0.06 eV by a hop, and from -0.07 to -0.16 by exchange. Wider terraces weren't tried. "], "meanings": "An adsorption energy is from the clean slab and the free atom, and is negative where the atom binds. The terrace's hop runs along the step, between the first and second rows behind the edge's own. A barrier for descending counts from the lowest site at the brink, or from the terrace's if the brink has none. An Ehrlich–Schwoebel barrier is the descent's saddle less that of the terrace's hop. In an exchange the adatom takes the place of an atom of the edge, and pushes it out to the step's foot. Exchange on the terrace and along the foot isn't covered, though on some (100) faces it is the terrace's easier move.", "energies_eV": {"barrier for hopping on the terrace": {"r²SCAN+rVV10": 0.063, "PBEsol": 0.077, "RPBE": 0.057}, "barrier for hopping along the step's foot": {"r²SCAN+rVV10": 0.391, "PBEsol": 0.473, "RPBE": 0.35}, "barrier for descending by a hop": {"r²SCAN+rVV10": 0.544, "PBEsol": 0.633, "RPBE": 0.422}, "Ehrlich–Schwoebel barrier, by a hop": {"r²SCAN+rVV10": 0.488, "PBEsol": 0.55, "RPBE": 0.354}, "barrier for descending by exchange": {"r²SCAN+rVV10": 0.223, "PBEsol": 0.236, "RPBE": 0.161}, "Ehrlich–Schwoebel barrier, by exchange": {"r²SCAN+rVV10": 0.167, "PBEsol": 0.153, "RPBE": 0.093}, "energy at the step's foot, from the terrace": {"r²SCAN+rVV10": -0.717, "PBEsol": -0.766, "RPBE": -0.554}, "adsorption energy at the step's foot": {"r²SCAN+rVV10": -3.321, "PBEsol": -3.552, "RPBE": -2.445}}, "agreement_between_methods": ["The barrier for hopping along the step's foot spans 0.123 eV among these 3 methods, or 30% of their mean size.", "The adsorption energy at the step's foot spans 1.107 eV among these 3 methods, or 36% of their mean size.", "Of descent by a hop and descent by exchange, descent by exchange is lower in r²SCAN+rVV10, PBEsol and RPBE.", "They agree on the sign of each energy that more than one of them gives."], "rates_per_second": {"about": "At 25, 100, 250 and 400 °C, for crossing one copy of that saddle from the site that its barrier counts from, by transition-state theory with no tunnelling or recrossing. Every method takes r²SCAN+rVV10's prefactors, which treat the adatom alone, on a held slab, as a quantum harmonic oscillator. The prefactors haven't been checked against measurements, and an error of 0.1 eV in a barrier changes a rate 49-fold at 25 °C and 5.6-fold at 400 °C.", "hopping on the terrace": {"prefactor": "2.1e12, 2.1e12, 2.1e12, 2.1e12 (from vibrations of 2.7, 3.0 and 5.2 THz at the site, and 3.8 and 5.2 THz across the saddle)", "note": "The barrier is under 3 kT from 25 °C in r²SCAN+rVV10, PBEsol and RPBE. The motion is then no longer by separate hops, and the rate is only a scale.", "r²SCAN+rVV10": "1.8e11, 3.0e11, 5.2e11, 7.1e11", "PBEsol": "1.0e11, 1.9e11, 3.8e11, 5.6e11", "RPBE": "2.3e11, 3.6e11, 5.9e11, 7.9e11", "fastest_over_slowest": "2.2, 1.9, 1.6, 1.4"}, "hopping along the step's foot": {"prefactor": "4.0e12, 4.0e12, 4.0e12, 4.0e12 (from vibrations of 3.6, 3.9 and 4.8 THz at the site, and 3.2 and 5.3 THz across the saddle)", "r²SCAN+rVV10": "9.9e5, 2.1e7, 6.8e8, 4.7e9", "PBEsol": "4.1e4, 1.6e6, 1.1e8, 1.1e9", "RPBE": "4.9e6, 7.5e7, 1.7e9, 9.5e9", "fastest_over_slowest": "1.2e2, 46, 15, 8.3"}, "descending by a hop": {"prefactor": "2.4e12, 2.4e12, 2.4e12, 2.4e12 (from vibrations of 2.8, 2.9 and 5.2 THz at the site, and 3.5 and 5.0 THz across the saddle)", "r²SCAN+rVV10": "1.6e3, 1.1e5, 1.4e7, 2.1e8", "PBEsol": "4.9e1, 6.9e3, 1.9e6, 4.4e7", "RPBE": "1.8e5, 4.9e6, 2.1e8, 1.7e9", "fastest_over_slowest": "3.7e3, 7.1e2, 1.1e2, 38"}, "descending by exchange": {"prefactor": "2.1e12, 2.1e12, 2.1e12, 2.1e12 (assumed to be that for hopping on the terrace, so these rates may be tenfold off or more)", "note": "The barrier is under 3 kT from 400 °C in RPBE. The motion is then no longer by separate hops, and the rate is only a scale.", "r²SCAN+rVV10": "3.6e8, 2.0e9, 1.5e10, 4.5e10", "PBEsol": "2.2e8, 1.4e9, 1.1e10, 3.6e10", "RPBE": "4.0e9, 1.4e10, 5.9e10, 1.3e11", "fastest_over_slowest": "19, 10, 5.3, 3.6"}}, "sites_and_saddles_in_r²SCAN+rVV10": {"terrace site": {"nearest_neighbours_A": "2 Ag at 2.55, 1 Ag at 2.58", "distance_beyond_the_edge's_row_A": -4.17, "height_over_the_edge's_row_A": 1.98, "most_displaced_atom_of_the_slab": "Ag, by 0.06 Å", "adatom's_Bader_charge_e": 0.21, "adatom's_Hirshfeld_moment_muB": 2.15, "cell's_moment_muB": 2.12, "change_in_the_work_function_eV": -0.22, "atoms_around_the_adatom_A": "Co 0.00 0.00 0.00; Ag 1.49 0.36 -2.03; Ag -1.49 0.36 -2.03; Ag 0.00 -2.10 -1.49; Ag 0.00 2.75 -2.43; Ag -2.88 -2.06 -1.49; Ag 2.88 -2.06 -1.49"}, "saddle on the terrace": {"energy_over_the_terrace_site_eV": 0.063, "nearest_neighbours_A": "2 Ag at 2.50, 1 Ag at 2.90, 1 Ag at 2.99", "distance_beyond_the_edge's_row_A": -3.64, "height_over_the_edge's_row_A": 1.94, "most_displaced_atom_of_the_slab": "Ag, by 0.19 Å", "adatom's_Bader_charge_e": 0.21, "adatom's_Hirshfeld_moment_muB": 2.17, "cell's_moment_muB": 2.14, "change_in_the_work_function_eV": -0.21, "adatom's_rough_share_of_the_motion_along_the_path": 0.95, "atoms_around_the_adatom_A": "Co 0.00 0.00 0.00; Ag -0.76 0.95 -2.18; Ag 0.83 -1.70 -1.64; Ag -2.03 -1.48 -1.46; Ag 2.10 0.83 -1.96; Ag -0.68 -4.00 -1.16; Ag 0.74 3.30 -2.54; Ag -3.60 0.89 -2.07"}, "site at the brink": {"energy_over_the_terrace_site_eV": 0.007, "nearest_neighbours_A": "3 Ag at 2.56", "distance_beyond_the_edge's_row_A": -1.54, "height_over_the_edge's_row_A": 1.95, "most_displaced_atom_of_the_slab": "Ag, by 0.09 Å", "adatom's_Bader_charge_e": 0.2, "adatom's_Hirshfeld_moment_muB": 2.15, "cell's_moment_muB": 2.1, "change_in_the_work_function_eV": -0.21, "atoms_around_the_adatom_A": "Co 0.00 0.00 0.00; Ag -1.48 0.54 -2.02; Ag 1.48 0.54 -2.02; Ag 0.00 -1.99 -1.61; Ag -2.86 -1.88 -1.58; Ag 2.87 -1.88 -1.58; Ag 0.00 2.92 -2.47"}, "saddle of the descent by a hop": {"energy_over_the_terrace_site_eV": 0.551, "nearest_neighbours_A": "2 Ag at 2.51", "distance_beyond_the_edge's_row_A": 1.13, "height_over_the_edge's_row_A": 1.69, "most_displaced_atom_of_the_slab": "Ag, by 0.05 Å", "adatom's_Bader_charge_e": 0.16, "adatom's_Hirshfeld_moment_muB": 2.27, "cell's_moment_muB": 2.23, "change_in_the_work_function_eV": -0.15, "adatom's_rough_share_of_the_motion_along_the_path": 0.94, "atoms_around_the_adatom_A": "Co 0.00 0.00 0.00; Ag -1.49 0.76 -1.87; Ag 1.49 0.76 -1.87; Ag 0.00 3.18 -2.26; Ag 1.44 -1.44 -3.68; Ag -1.44 -1.44 -3.68"}, "saddle of the descent by exchange": {"energy_over_the_terrace_site_eV": 0.23, "nearest_neighbours_A": "1 Ag at 2.51, 1 Ag at 2.52, 1 Ag at 2.64, 1 Ag at 2.79", "distance_beyond_the_edge's_row_A": -0.78, "height_over_the_edge's_row_A": 1.31, "most_displaced_atom_of_the_slab": "Ag, by 1.27 Å, with its neighbours 1 Co at 2.51, 1 Ag at 2.60, 1 Ag at 2.70, 1 Ag at 2.92, 1 Ag at 3.09 Å", "adatom's_Bader_charge_e": 0.22, "adatom's_Hirshfeld_moment_muB": 2.15, "cell's_moment_muB": 2.18, "change_in_the_work_function_eV": -0.05, "adatom's_rough_share_of_the_motion_along_the_path": 0.36, "atoms_around_the_adatom_A": "Co 0.00 0.00 0.00; Ag -0.87 -2.13 -0.98; Ag 1.21 1.52 -1.60; Ag -1.70 1.36 -1.49; Ag 2.40 -0.97 -1.05; Ag -3.30 -0.95 -1.03; Ag 1.11 -0.80 -3.48; Ag -1.71 -0.81 -3.45"}, "site at the step's foot": {"energy_over_the_terrace_site_eV": -0.717, "nearest_neighbours_A": "2 Ag at 2.58, 2 Ag at 2.69, 1 Ag at 2.74", "distance_beyond_the_edge's_row_A": 2.33, "height_over_the_edge's_row_A": -0.25, "most_displaced_atom_of_the_slab": "Ag, by 0.10 Å", "adatom's_Bader_charge_e": 0.25, "adatom's_Hirshfeld_moment_muB": 2.12, "cell's_moment_muB": 2.12, "change_in_the_work_function_eV": -0.04, "atoms_around_the_adatom_A": "Co 0.00 0.00 0.00; Ag 1.50 0.10 -2.10; Ag -1.50 0.10 -2.10; Ag -1.44 2.26 -0.17; Ag 1.44 2.26 -0.17; Ag 0.00 -2.29 -1.50; Ag 0.00 2.57 -2.60; Ag -2.88 -2.32 -1.56; Ag 2.88 -2.32 -1.56"}, "saddle along the step's foot": {"energy_over_the_terrace_site_eV": -0.326, "nearest_neighbours_A": "1 Ag at 2.49, 1 Ag at 2.72, 1 Ag at 2.73, 1 Ag at 2.76", "distance_beyond_the_edge's_row_A": 2.96, "height_over_the_edge's_row_A": -0.26, "most_displaced_atom_of_the_slab": "Ag, by 0.24 Å", "adatom's_Bader_charge_e": 0.23, "adatom's_Hirshfeld_moment_muB": 2.16, "cell's_moment_muB": 2.17, "change_in_the_work_function_eV": -0.09, "adatom's_rough_share_of_the_motion_along_the_path": 0.86, "atoms_around_the_adatom_A": "Co 0.00 0.00 0.00; Ag 0.00 0.76 -2.36; Ag -1.42 -1.68 -1.60; Ag 1.43 -1.68 -1.60; Ag 0.00 2.74 -0.31; Ag -2.88 0.72 -2.11; Ag 2.88 0.72 -2.11; Ag -2.87 2.90 -0.31; Ag 2.87 2.90 -0.31"}}, "clean_surface": {"work_function_eV": {"r²SCAN+rVV10": 4.38, "PBEsol": 4.47, "RPBE": 4.13}}, "free_atom": {"moment_muB": {"r²SCAN+rVV10": 3.0, "PBEsol": 3.0, "RPBE": 3.0}}, "run_times": ["r²SCAN+rVV10 relaxation of a bulk metal in the DFT code (1 atoms): 8 s on 8 vCPUs (AMD EPYC).", "r²SCAN+rVV10 relaxation of a clean slab (80 atoms): 582 s on 16 vCPUs (AMD EPYC).", "search for sites and paths on the learned potential PET-OMat-S v1.0.0 (81 atoms): 169 s on 8 vCPUs (AMD EPYC).", "r²SCAN+rVV10 single points that steer the search in the DFT code, 10 runs (81 atoms): 682 to 2,226 s each on 16 vCPUs (AMD EPYC, Intel Xeon).", "search for sites and paths on the learned potential PET-OMat-S v1.0.0, corrected to the DFT points so far, 4 runs (81 atoms): 144 to 233 s each on 8 vCPUs (AMD EPYC, Intel Xeon).", "r²SCAN+rVV10 points that settle a minimum, and its search for lower states, in the DFT code, 4 runs (81 atoms): 978 to 1,688 s each on 16 vCPUs (AMD EPYC, Intel Xeon).", "r²SCAN+rVV10 points that settle a saddle, and its search for lower states, in the DFT code, 4 runs (81 atoms): 1,654 to 5,865 s each on 16 vCPUs (AMD EPYC, Intel Xeon).", "r²SCAN+rVV10 single point of a clean slab, with the search for lower states, in the DFT code (80 atoms): 1,205 s on 16 vCPUs (AMD EPYC 9755).", "r²SCAN+rVV10 states of a free atom in the DFT code (1 atoms): 152 s on 8 vCPUs (AMD EPYC).", "r²SCAN+rVV10 single points for the adatom's vibrations in the DFT code, 6 runs (81 atoms): 4,108 to 5,577 s each on 16 vCPUs (AMD EPYC 9755, Intel Xeon).", "PBEsol relaxation of a bulk metal in the DFT code (1 atoms): 8 s on 8 vCPUs (AMD EPYC).", "PBEsol relaxation of a clean slab, 2 runs (80 atoms): 45 to 281 s each on 16 vCPUs (AMD EPYC).", "PBEsol single point of a clean slab, with the search for lower states, in the DFT code (80 atoms): 314 s on 16 vCPUs (AMD EPYC).", "PBEsol states of a free atom in the DFT code (1 atoms): 26 s on 8 vCPUs (AMD EPYC).", "PBEsol points that settle a minimum, and its search for lower states, in the DFT code, 3 runs (81 atoms): 475 to 838 s each on 16 vCPUs (Intel Xeon).", "PBEsol points that settle a saddle, and its search for lower states, in the DFT code, 4 runs (81 atoms): 1,009 to 4,855 s each on 16 vCPUs (AMD EPYC, Intel Xeon).", "RPBE relaxation of a bulk metal in the DFT code (1 atoms): 8 s on 8 vCPUs (AMD EPYC).", "RPBE relaxation of a clean slab, 2 runs (80 atoms): 29 to 292 s each on 16 vCPUs (AMD EPYC).", "RPBE single point of a clean slab, with the search for lower states, in the DFT code (80 atoms): 360 s on 16 vCPUs (AMD EPYC).", "RPBE states of a free atom in the DFT code (1 atoms): 30 s on 8 vCPUs (AMD EPYC).", "RPBE points that settle a minimum, and its search for lower states, in the DFT code, 3 runs (81 atoms): 660 to 1,003 s each on 16 vCPUs (AMD EPYC, Intel Xeon).", "RPBE points that settle a saddle, and its search for lower states, in the DFT code, 4 runs (81 atoms): 1,307 to 3,962 s each on 16 vCPUs (AMD EPYC, Intel Xeon)."]}